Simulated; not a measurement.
{"formula": "BaSiN2", "space_group": "Cmce", "property": "orbital make-up of the electronic states", "method": {"name": "r²SCAN, with Löwdin's projections of the states", "program": "our DFT code", "known_error": "In our tests on 61 crystals, our DFT code and VASP agreed within 0.05 eV on a centre and 1 point on a share nine times in ten, but another choice of orbitals often changes a share by 10 to 60% of itself, and typically moves a centre by 0.1 eV, or by 0.3 for an early metal's d and 0.7 for a metal's p."}, "notes": ["Our DFT code projects the states on free atoms' orbitals, made orthogonal by Löwdin's method, and our own script averages over energy, so counts and shares are approximate.", "A shell's centre is the mean energy of the middle 80% of its filled states, over all its element's atoms, and its marks are the means around their 10% and 90% points. Its count includes its share of the bonds, so a formally empty shell has one too.", "What a shell has below the lowest energy that is counted, as in the 2s bands of N, O and F, is left out, so its count can be short.", "Energies are from the valence-band top, and states are counted down to −12 eV, or −17 for Ba 5p. A shell may have gaps between its marks, so its centre is a mean and needn't be a level. Weight in a distant band can pull a mark far out, and the centre too.", "The shares of the highest filled and the lowest empty state are means over any states that are degenerate with them. Those within 0.3 eV can differ, since a flatter band nearby can outweigh that state.", "The rest of the states lies in shells that aren't named, such as most elements' outer s, or in no orbital, as between the atoms. Most metals' empty p shells aren't projected on, so their neighbours' counts and shares take in part of that weight.", "The empty d shell of Ba is projected on for the shares, and not for the counts.", "The d shell of Ba is wide enough to take in part of the neighbours' states, so its weight in the filled states can be too high.", "These states are calculated without spin–orbit coupling, which would split Ba 5p.", "The remaining notes are on the crystal's structure and ground state.", "The gap in r²SCAN is typically 20 to 30% too narrow, by our tests."], "structure": {"cell": {"a": 5.612, "b": 11.444, "c": 7.595}, "sites": [["Ba", "8f", 0, 0.1638, 0.0638], ["Si", "8f", 0, 0.0487, 0.6402], ["N", "8e", 0.25, 0.4044, 0.25], ["N", "8f", 0, 0.1012, 0.4201]], "relaxed_in": "r²SCAN", "starting_structure": "a measured one from the Crystallography Open Database"}, "values": {"filled_shells": {"Ba 5p": {"electrons_per_atom": 5.9, "centre_eV": -12.15, "lower_mark_eV": -13.1, "upper_mark_eV": -11.1}, "Si 3p": {"electrons_per_atom": 1.1, "centre_eV": -4.28, "lower_mark_eV": -6.6, "upper_mark_eV": -2.3}, "N 2p": {"electrons_per_atom": 4.6, "centre_eV": -2.5, "lower_mark_eV": -5.8, "upper_mark_eV": -0.6}}, "shares_within_0.3_eV_of_the_valence_band_top_percent": {"N 2p": 89, "Ba 5d": 7, "the rest": 3}, "shares_within_0.3_eV_of_the_conduction_band_bottom_percent": {"Ba 5d": 79, "N 2p": 6, "Si 3p": 5, "the rest": 10}, "shares_of_the_highest_filled_state_percent": {"N 2p": 94, "Ba 5d": 3, "the rest": 2}, "shares_of_the_lowest_empty_state_percent": {"Ba 5d": 79, "Si 3p": 7, "N 2p": 4, "the rest": 11}}, "ground_state": {"method": "r²SCAN", "program": "our DFT code", "energy_above_hull_meV_per_atom": 0, "magnetic_order": "none"}, "notes_on_the_results": {"notes": ["The highest energy at which Ba 5p holds most of the states is −11.46 eV, and the next band begins 2.75 eV above that."]}, "run_times": {"this_property": ["Our DFT code, r²SCAN single point with density of states, 2 runs (16 atoms, 100 k-points, 968-point k-mesh for the density of states): 27 to 41 s each on 16 vCPUs.", "Of these, the runs added for the analysis of the shells used 7.2 vCPU-minutes.", "Of these, the runs added for the analysis of the band edges used 11 vCPU-minutes."]}}